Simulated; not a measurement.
{"formula": "La2AgSnSe5", "space_group": "Cmc2_1", "property": "Mössbauer parameters", "of": {"nucleus": "119Sn"}, "method": {"name": "r²SCAN+rVV10", "program": "dft", "known_error": "In our tests its isomer shifts missed 27 measured ones by 0.12 mm/s on average, and its splittings were typically a quarter off, and too large for tin(II)."}, "notes": ["The parameters are for atoms at rest. Velocities are for the γ ray of 23.87 keV. The splitting has the sign of eQVzz, for the excited level's tabulated quadrupole moment Q of −132 mb (Stone, IAEA, INDC(NDS)-0833, 2021).", "The isomer shift is against CaSnO₃ or SnO₂, from the density at the nucleus by a straight line that is fitted to the measured shifts of 27 sites. How well it ranks similar crystals hasn't been tested.", "Spin–orbit coupling is left out, which can move the gradients at and beside Sn. In our tests it moved some heavy elements' by next to nothing, and Bi's in Bi₂Se₃ by over half."], "structure": {"cell": {"a": 4.169, "b": 17.696, "c": 12.481}, "sites": [["Ag", "4a", 0, 0.0053, 0], ["La", "4a", 0, 0.3772, 0.1763], ["La", "4a", 0, 0.3868, 0.7944], ["Sn", "4a", 0, 0.3076, 0.4776], ["Se", "4a", 0, 0.0028, 0.2024], ["Se", "4a", 0, 0.1475, 0.4816], ["Se", "4a", 0, 0.2001, 0.1411], ["Se", "4a", 0, 0.2131, 0.8183], ["Se", "4a", 0, 0.4511, 0.4026]], "relaxed_in": "r²SCAN+rVV10", "starting_structure": "a calculated one from the Alexandria database"}, "values": {"sites": {"Sn": {"isomer_shift_mm_per_s": 2.94, "quadrupole_splitting_mm_per_s": 0.41, "Vzz_1e21_V_per_m2": -4.91, "asymmetry": 0.03, "Vzz_axis": "towards a neighbouring Se"}}}, "ground_state": {"method": "r²SCAN+rVV10", "program": "dft", "energy_above_hull_meV_per_atom": 97, "magnetic_order": "none"}, "notes_on_the_results": {"notes": ["By Löwdin's projections, Sn's valence shell holds 1.65 s and 1.86 p electrons, of which the p orbital along the axis of Vzz holds 0.62 electrons, and the two across it 0.62 each on average. These counts move charge from anions to cations, so they compare only between sites with like neighbours, and to about 0.03 electron. In our tests an imbalance of under 0.2 electron followed the gradient poorly. In a few test crystals an s electron was worth about +3.6 mm/s of shift, and a p electron −0.4."]}, "run_times": {"this_property": ["r²SCAN+rVV10 single point with electric field gradients, 2 runs (18 atoms): 49 s (180 k-points) and 74 s (432 k-points) on 16 vCPUs (Intel Xeon).", "r²SCAN+rVV10 single point (18 atoms, 180 k-points): 80 s on 16 vCPUs (Intel Xeon).", "Together these used 54 vCPU-minutes."]}}